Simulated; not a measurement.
{"formula": "CsMnGe2Br8", "space_group": "P-1", "property": "magnetic ground state among collinear orders", "method": {"name": "r²SCAN+U+rVV10 (U = 1.7 eV on Mn)", "program": "dft", "known_error": "On oxides and halides with a U in our tests, it told rightly whether a magnet has a net moment or is an antiferromagnet in 158 of 184, missed measured ordered moments by 0.3 μB on average, and gave an order to 10 of 11 that really have none. Its competing phases and elements may have used any of our builds. Put on one zero, their energies agreed within 0.13 meV per atom in nine of ten, but about one magnetic run in fifty ended in another state."}, "notes": ["The moments are spins alone, and a site's is that within a sphere whose radius is about 0.4 of its atom's shortest bond.", "A label such as Br1 counts that element's sites, in the structure's order.", "In our tests on five chlorides and bromides, the gap in r²SCAN with a U was up to 1.5 eV too narrow."], "caution": "Some of these results are doubtful; see the notes after them.", "structure": {"cell": {"a": 6.841, "b": 7.216, "c": 9.193, "alpha": 89.51, "beta": 90.74, "gamma": 60.63}, "sites": [["Cs", "1a", 0, 0, 0], ["Mn", "1b", 0, 0, 0.5], ["Ge", "2i", 0.2117, 0.3231, 0.3382], ["Br", "2i", 0.1002, 0.2001, 0.6754], ["Br", "2i", 0.1757, 0.6482, 0.6904], ["Br", "2i", 0.3075, 0.306, 0.0824], ["Br", "2i", 0.3527, 0.8909, 0.3677]], "relaxed_in": "r²SCAN+U+rVV10 (U = 1.7 eV on Mn)", "starting_structure": "a calculated one from the Alexandria database"}, "values": {"magnetic_order": "ferromagnetic", "kind_of_order_is_decided_in_this_method": false, "net_moment_μB_per_formula_unit": 4.0, "magnetisation_T": 0.12, "site_moments_μB": {"Mn": 4.01, "Br1": -0.07, "Br4": -0.06}, "list_of_orders": [{"order": "parallel spins", "energy_meV_per_magnetic_atom": 0}, {"order": "spins opposed in none of the Mn–Mn pairs at 6.84 Å, none at 7.10 Å and all at 9.19 Å", "energy_meV_per_magnetic_atom": 0.2}, {"order": "spins opposed in all of the Mn–Mn pairs at 6.84 Å, all at 7.10 Å and none at 9.19 Å", "energy_meV_per_magnetic_atom": 2.7}, {"order": "spins opposed in all of the Mn–Mn pairs at 6.84 Å, all at 7.10 Å and all at 9.19 Å", "energy_meV_per_magnetic_atom": 2.9}]}, "ground_state": {"method": "r²SCAN+U+rVV10", "program": "dft", "energy_above_hull_meV_per_atom": 121}, "notes_on_the_results": {"notes": ["By their coarse meshes of k-points, the list's energies can be several meV off.", "The crystal's strongest bonds, judged by their lengths, formed chains before its relaxation, and now form a three-dimensional network.", "The magnetic order is undecided, since the lowest states are too close to rank with confidence. One of them has opposed spins and no net moment, and the values are for another.", "This is the lowest state found from 13 collinear starts. The list's distances and energies, per Mn, are from rougher runs with fewer k-points, on the structure relaxed from parallel spins. With the full k-points, and relaxed only where that promised a gain, the best other state lies 0.2 meV per Mn higher. In the rougher runs, an opposed order at +2.9 meV per Mn has a gap in r²SCAN+U+rVV10 that is 0.21 eV wider than parallel spins'. The list leaves out further states, from +5.1 up.", "The electrons with a U may settle in several states, and this is the lowest that a search found in this cell."]}}